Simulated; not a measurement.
{"formula": "Sr2NiIr3Si4", "space_group": "P-4m2", "property": "relaxed structure and formation energy", "method": {"name": "r²SCAN", "program": "dft", "known_error": "On magnetic metals in our tests, it missed measured formation enthalpies by 0.08 eV per atom and volumes by 2% on average. Its competing phases and elements may have used any of our builds. Put on one zero, their energies agreed within 0.13 meV per atom in nine of ten, but about one magnetic run in fifty ended in another state."}, "notes": ["A learned potential took the relaxation's first steps, and DFT finished it. No distortion of lower symmetry was looked for, except any that an order of spins or orbitals brings, so the crystal may be unstable against one.", "The values with spin–orbit coupling rest on a further run, with no atom moved and the spins started along c. All the others leave it out.", "The hull is built from a list of measured and predicted phases of these elements, in the same method. Most of those were relaxed by a learned potential and then loosely by DFT, which in a few left the potential's cell as it was.", "In our tests the cohesive energies of 22 transition metals missed by 0.4 eV per atom on average, and a compound carries its elements' errors in proportion.", "The states at the Fermi level are averaged over about 0.1 eV.", "A label such as Ir1 counts that element's sites, in the structure's order.", "The formation energy is relative to fcc Sr (ferromagnetic in r²SCAN, unlike the real metal; the moments lower that metal by about 8 meV per Sr atom), ferromagnetic fcc Ni, fcc Ir and diamond Si.", "Our list of phases has no other structure of this formula, so none was compared."], "caution": "Some of these results are doubtful; see the notes after them.", "values": {"formation_energy_eV_per_atom": -0.766, "energy_above_hull_meV_per_atom": 99, "cohesive_energy_eV_per_atom": 5.59, "band_gap_eV": 0.0, "states_at_fermi_level_per_eV_per_atom": 0.56, "unenhanced_sommerfeld_coefficient_mJ_per_K2_per_mol_of_atoms": 1.31, "density_g_per_cm3": 8.81, "volume_Å3_per_atom": 17.39, "magnetic_order": "ferromagnetic", "kind_of_order_is_decided_in_this_method": false, "net_moment_μB_per_formula_unit": 0.39, "formation_energy_with_spin_orbit_eV_per_atom": -0.759, "band_gap_with_spin_orbit_eV": 0.0, "dimensions_of_bonding": 3, "is_polar": false, "nearest_neighbours_Å": {"Ir–Si": 2.4, "Ni–Si": 2.4, "Sr–Ir": 3.2}, "neighbours": {"Sr": "6 Ir (4 at 3.20 and 2 at 3.25 Å), 8 Si (4 at 3.22 and 4 at 3.26 Å) and 2 Ni at 3.25 Å [1 more Si at 3.70 Å]", "Ni": "4 Si at 2.40 Å, 4 Ir at 2.94 Å and 4 Sr at 3.25 Å", "Ir1": "4 Si at 2.40 Å, 4 Ni at 2.94 Å and 4 Sr at 3.25 Å", "Ir2": "5 Si (4 at 2.43 and 1 at 2.55 Å) and 4 Sr at 3.20 Å", "Si1 and Si2": "4 Ir at 2.43 Å, 4 Si at 2.94 Å and 4 Sr at 3.26 Å", "Si3": "2 Ni at 2.40 Å, 3 Ir (2 at 2.40 and 1 at 2.55 Å) and 4 Sr at 3.22 Å [1 more Sr at 3.70 Å]"}, "shortest_distances_of_other_pairs_Å": {"Ir–Ir": 3.87}, "lowest_mixture_of_other_formulas": [{"formula": "SrIr2Si2", "space_group": "I4/mmm", "share_of_atoms": 0.75, "formation_energy_eV_per_atom": -0.959, "structure_is_by_analogy": true}, {"formula": "SrNi2Si2", "space_group": "Cmcm", "share_of_atoms": 0.25, "formation_energy_eV_per_atom": -0.585, "structure_is_by_analogy": true}], "energy_above_that_mixture_meV_per_atom": 99}, "structure": {"cell": {"a": 4.163, "c": 10.031}, "sites": [["Sr", "2g", 0, 0.5, 0.2494], ["Ni", "1a", 0, 0, 0], ["Ir", "1b", 0.5, 0.5, 0], ["Ir", "2g", 0, 0.5, 0.6255], ["Si", "1c", 0.5, 0.5, 0.5], ["Si", "1d", 0, 0, 0.5], ["Si", "2g", 0, 0.5, 0.8801]], "relaxed_in": "r²SCAN", "before_relaxation": {"source": "a calculated one from the Alexandria database", "space_group": "P-4m2", "cell": {"a": 4.225, "c": 9.941}, "sites": [["Sr", "2g", 0, 0.5, 0.2496], ["Ni", "1a", 0, 0, 0], ["Ir", "1b", 0.5, 0.5, 0], ["Ir", "2g", 0, 0.5, 0.6249], ["Si", "1c", 0.5, 0.5, 0.5], ["Si", "1d", 0, 0, 0.5], ["Si", "2g", 0, 0.5, 0.8807]]}}, "notes_on_the_results": {"notes": ["The magnetic order is undecided, since the lowest states are too close to rank with confidence. DFT often gives a metal weak moments that the real one lacks, so this one's may not be real.", "Its states at the Fermi level have no value with spin–orbit coupling, since the ground state and the further runs with it and without it don't all have the same net moment, which may or may not be the coupling's doing."]}, "run_times": {"relaxation_and_ground_state": ["The learned potential PET-OMat, first guess at the structure, which DFT may not use (10 atoms): 9 s on 4 vCPUs (AMD EPYC).", "r²SCAN single point, 10 runs: from 12 s (10 atoms, 196 k-points, light settings) to 56 s (20 atoms, 98 k-points, spin-polarised, light settings) on 4 vCPUs (AMD EPYC), summing to 4.9 min.", "r²SCAN single point, 6 runs (spin-polarised): from 15 s (20 atoms, 100 k-points, light settings) to 38 s (20 atoms, 128 k-points, light settings) on 16 vCPUs (AMD EPYC), summing to 2.4 min.", "r²SCAN relaxation, 3 runs (10 atoms): from 14 s (576 k-points, 4 steps) to 31 s (256 k-points, spin-polarised, 7 steps) on 16 vCPUs (AMD EPYC), summing to 74 s.", "r²SCAN single point with band energies (10 atoms, 576 k-points, bands at 126 k-points, spin-polarised): 26 s on 16 vCPUs (AMD EPYC).", "r²SCAN single point with density of states, 2 runs (10 atoms, 147 k-points, 1,176-point k-mesh for the density of states, spin-polarised): 12 to 14 s each on 16 vCPUs (AMD EPYC).", "r²SCAN+SOC single point with density of states (10 atoms, 147 k-points, 1,176-point k-mesh for the density of states): 72 s on 16 vCPUs (AMD EPYC).", "Together these used 1.9 vCPU-hours."]}}